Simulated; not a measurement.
{"material": "amorphous C₄₆Si₄₆H₈ at 2.660 g/cm³", "nominal_atomic_percent": {"C": 46.0, "H": 8.0, "Si": 46.0}, "how_its_cells_were_made": "Learned potentials (NEPs) cooled 6 melts of about 106 atoms (starting temperature 3600 to 4000 K) at 7.8 to 35 K/ps, at the stated density. Of several coolings of each, the amorphous one of lowest energy was annealed by the learned potential PET-MAD. The amorphous ones were 3 from the NEP fitted to PBEsol. VASP, in r²SCAN+rVV10 without spin, then relaxed each glass's atoms at 0 K. Springs hindered gas molecules from forming while it was hot. The density is an input. So fast a quench leaves far more dangling bonds than a real film has, and the composition may really crystallise or unmix.", "cell": "Number 2 of 3. One cell's values scatter about the glass's.", "atoms_in_the_cell": {"C": 49, "H": 10, "Si": 49}, "structure": {"method": "A learned potential's quench, last relaxed in r²SCAN+rVV10 by our DFT code.", "cubic_cell_side_angstrom": 10.722, "positions_angstrom": {"C": [[5.12, 8.33, 1.55], [2.68, 7.07, 4.98], [0.48, 3.0, 8.05], [10.64, 1.66, 5.17], [9.79, 4.62, 5.88], [1.72, 9.74, 5.77], [7.48, 8.46, 4.26], [5.67, 9.03, 9.53], [10.04, 7.75, 9.65], [9.86, 10.07, 7.2], [6.66, 10.24, 7.38], [6.05, 1.53, 9.36], [8.77, 2.15, 2.68], [3.62, 10.63, 8.14], [4.53, 7.63, 7.55], [7.23, 6.55, 10.25], [3.2, 4.44, 6.97], [6.11, 3.66, 0.38], [3.07, 2.75, 9.82], [2.33, 9.45, 2.76], [5.36, 2.08, 6.47], [9.23, 2.15, 10.47], [1.29, 4.32, 4.05], [8.44, 2.32, 7.54], [4.34, 5.66, 10.71], [10.11, 10.14, 3.69], [0.04, 7.27, 3.99], [0.22, 10.44, 8.38], [3.0, 1.67, 4.48], [9.3, 5.12, 9.05], [8.38, 8.1, 1.73], [2.63, 8.4, 10.31], [3.34, 3.26, 1.81], [7.85, 7.44, 7.37], [4.74, 9.8, 5.12], [7.77, 0.72, 5.13], [6.23, 4.71, 8.21], [6.01, 6.07, 2.66], [8.28, 10.15, 9.97], [6.86, 3.71, 4.14], [6.01, 2.46, 3.4], [4.02, 4.32, 4.3], [0.34, 7.27, 7.24], [1.51, 5.4, 9.63], [10.71, 9.98, 0.58], [3.72, 0.47, 0.6], [0.96, 1.59, 2.09], [2.65, 6.36, 1.97], [5.6, 6.38, 5.58]], "H": [[6.22, 4.01, 1.4], [8.15, 4.58, 1.85], [9.85, 5.87, 1.02], [4.6, 0.76, 1.22], [0.94, 4.83, 10.39], [8.72, 4.82, 5.94], [6.67, 5.45, 2.06], [10.5, 3.87, 1.44], [0.73, 1.94, 8.23], [10.24, 5.29, 6.62]], "Si": [[1.88, 10.36, 7.52], [4.35, 7.8, 5.66], [8.46, 3.98, 3.18], [10.09, 2.43, 1.42], [3.49, 9.39, 1.17], [9.8, 0.39, 9.99], [6.65, 10.13, 4.28], [2.66, 6.47, 10.67], [6.77, 7.81, 2.65], [3.03, 10.37, 4.46], [7.74, 5.9, 8.4], [6.35, 8.45, 7.82], [10.31, 5.25, 4.2], [9.56, 8.23, 7.74], [9.23, 1.05, 4.03], [5.03, 0.15, 6.73], [9.53, 3.23, 8.97], [7.47, 6.97, 5.49], [0.12, 6.25, 8.71], [0.77, 8.96, 9.93], [0.06, 10.49, 5.47], [2.61, 5.17, 5.27], [9.09, 9.01, 0.37], [6.53, 2.75, 7.89], [1.88, 7.56, 3.25], [6.64, 2.17, 5.12], [9.04, 6.34, 10.6], [2.11, 3.9, 8.55], [1.09, 7.77, 5.69], [0.68, 10.42, 2.28], [6.02, 5.17, 10.05], [3.93, 8.81, 8.92], [6.3, 8.05, 0.11], [10.08, 2.9, 6.49], [3.85, 2.98, 5.84], [6.71, 10.52, 9.21], [7.09, 2.09, 0.11], [4.9, 5.7, 7.21], [4.13, 1.17, 9.57], [4.55, 6.55, 1.67], [4.19, 3.79, 0.28], [2.46, 1.91, 0.92], [7.04, 1.29, 2.33], [9.26, 8.45, 3.42], [5.7, 5.17, 4.24], [4.19, 2.7, 3.34], [1.27, 2.35, 3.98], [2.61, 4.66, 2.77], [8.24, 0.42, 6.94]]}}, "density": {"method": "It's an input.", "g_per_cm3": 2.66}, "pressure": {"method": "The static pressure at that density, in r²SCAN+rVV10 by our DFT code.", "known_error": "It was within 1.5 GPa of VASP's in 19 films. It depends on the quench, and isn't a prediction of a deposited film's stress.", "gpa": -8.1}, "thermal_conductivity": {"method": "Calculated by the harmonic theory of Allen and Feldman, in r²SCAN+rVV10 without spin, by our plane-wave PAW DFT code. That relaxed the cell's atoms again at its volume, to 0.003 eV/Å, and found its force constants by perturbation theory, at 500 eV and the k-point (¼, ¼, ¼). They were interpolated to 4×4×4 wavevectors, with the long-ranged forces of the Born charges. A mode's diffusivity sums its couplings to the others by the heat flux, and we gave that sum's delta function a Gaussian's standard deviation of 1.7 meV, which is four spacings of the lower half of the modes. The modes have Bose–Einstein statistics, and the structure is frozen at every temperature. Anharmonicity, the long free paths of sound waves, any electrons' heat and a film's interfaces are left out.", "known_error": "It failed its check, and can read far too low. For 17 films of silicon nitride, silicon and carbon at room temperature, it gave a median 0.7 of the measured value, and 0.4 to 1.0 for eight in ten. It told them apart no better than one constant does. Hydrogenated silicon came out at a third of the measured value, and a bulk diamond-like carbon at under a tenth. Three carbon films read 0.8 to 1.5 at room temperature, and 0.4 to 0.9 at 100 K.", "cautions": ["Some of these results are doubtful; see the notes after them."], "at_300_k_w_per_m_k": 1.29, "along_x_y_and_z_at_300_k_w_per_m_k": [1.37, 1.3, 1.19], "by_temperature_w_per_m_k": {"100 K": 0.506, "150 K": 0.809, "200 K": 1.03, "250 K": 1.18, "300 K": 1.29, "400 K": 1.42, "500 K": 1.49, "600 K": 1.54}, "notes_on_the_results": {"cautions": ["In this cell, halving or doubling the Gaussian changes the value at 300 K by 11%.", "In this cell, halving or doubling the Gaussian changes the value at 100 K by 23%."]}}, "dielectric_response": {"method": "Perturbation theory in r²SCAN+rVV10 by our DFT code, on a shifted 2×2×2 mesh, with the ions' part from the harmonic modes at Γ. One soft mode can dominate that part in a cell.", "known_error": "These weren't checked against measurements, and defect levels in a quenched cell's gap can inflate them. In 16 cells the electronic constant was a median 7% above that of a method in VASP, and the static one 11%.", "electronic_dielectric_constant": 7.79, "static_dielectric_constant": 12.8, "mean_born_charges_e": {"C": -2.6, "H": -0.13, "Si": 2.63}}, "notes_on_the_results": {"remarks": ["3 of the 6 melts ended with crystallites or stacked layers, and are left out."]}, "run_times": ["r²SCAN+rVV10 relaxation, perturbation theory with a field and Allen–Feldman sums in our DFT code (108 atoms): 727 s on 16 vCPUs (AMD EPYC)."]}